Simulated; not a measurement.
{"material": "amorphous SiO₂/largely crystalline HfO₂ with an oxide layer of 75% Ba and 25% Cs", "family": "dipole layers between amorphous silica and largely crystalline hafnia", "design": {"dopant": "Ba", "codopant": "Cs", "share": 25}, "added_cations_1e14_per_cm2": {"Ba": 5.44, "Cs": 1.81}, "method": "Learned potentials made this structure. NEP89 quenched the two films, and PET-MAD relaxed them, and then, with every mass set to 25 u, melted the middle of the stack at 5000 K, held it at 3200 K for 4.5 ps, cooled it to 1400 K in 9 ps and then to 100 K, and relaxed it. r²SCAN at 500 eV (PAW, Γ point, dipole correction) then relaxed it for up to 12 steps, towards 0.12 eV/Å. Atoms tagged 0 stayed where the potentials put them, and those tagged 2 moved as one body. The undoped stacks' and crystalline oxides' values were calculated beforehand in the DFT code, with the same PAW files. A threshold shift is the vacuum step of a blank, which is the same stack with a layer of HfO₂, less this stack's.", "check_against_measurements": "This method missed its check: for six elements, differences between mean shifts were 0.32 V off, where 0.25 was allowed and predicting no change gives 0.44. That supports a large change's direction, and not its size. The other quantities are unchecked. No measured shift was compared for Ba. No measured shift was compared for Cs.", "limits": "There is no silicon channel, gate metal or fixed charge, and the layer was put at the interface by hand. The potentials have no explicit long-range electrostatics. PET-MAD's energies favour large dipoles more than r²SCAN's do, so it probably exaggerates differences between layers. The slab's free faces can set its gap. The melt's height is fixed by an assumed volume for each oxide, which the added thickness mostly repeats.", "note": "This is one small glass. Its step scatters from glass to glass by 0.6 to 1.2 V, depending on the layer, so only the mean of many is a prediction. A state's shares are as the DFT code divides it among the atoms, and another division would give other shares.", "zero_of_the_shifts": "The blank only adds HfO₂ to HfO₂, which should shift nothing, yet its vacuum step lies 0.26 ± 0.05 V from that of the stack with no layer, for an unknown cause. So the zero of these shifts is unsure by about that much, and those from the blank were mostly more negative than the measured ones.", "threshold_shift_of_all_cells_V": {"mean": -1.542, "standard_error": 0.089, "cells": 127, "mean_from_the_stack_with_no_layer": -1.273}, "r2SCAN": {"vacuum_step_hafnia_less_silica_eV": -0.352, "slab_gap_eV": 3.489, "highest_filled_state_shares": {"O": 0.95, "Si": 0.0, "Hf": 0.05, "Ba": 0.0, "Cs": 0.0}, "lowest_empty_state_shares": {"O": 0.57, "Si": 0.09, "Hf": 0.03, "Ba": 0.17, "Cs": 0.14}, "threshold_shift_V": -1.265, "largest_force_left_eV_per_angstrom": 0.096, "dopants": {"Ba": {"effective_coordination_number": 5.65, "oxygen_bond_angstrom": 2.684, "share_of_its_oxygens_on_Si": 0.59, "share_of_its_oxygens_on_Hf": 0.44}, "Cs": {"effective_coordination_number": 5.71, "oxygen_bond_angstrom": 3.105, "share_of_its_oxygens_on_Si": 0.31, "share_of_its_oxygens_on_Hf": 0.77}}, "Si_O_Si_bridges": 44, "oxygens_on_one_Si": 8, "O_O_bonds": 0}, "structure_from_the_learned_potentials": {"cell_angstrom": [10.5, 10.5, 30.0], "elements": "O O O O Si O Si O O O O O Si O O Si Si Si O Si Si O O O Si O Si O O Si O O O Si O O O O O Si Si O O Si O O O O O Si Si O O O O O O Si Si O Si O O O Si Si O O Si O O Si O O Hf Hf O O O O O O O O O Hf Hf O Hf O Hf Hf Hf Hf O O Hf O Hf O O O O O O O O Hf Hf O Hf Hf Hf O O O Hf O O O O O O Hf O Hf O O O O O O Hf Hf O O O Hf O O O O Hf Hf O Ba Ba Cs O Cs Ba Ba Ba O O O Ba O O", "tags": "101100001101111010111001000011101101111100010001011101000000111001010010112112121122211212111222212212111212222211222221211211111212212111122212111111111111111", "positions_angstrom": [[4.171, 8.386, 10.192], [8.443, 6.073, 7.863], [6.261, 5.944, 12.424], [5.504, 9.849, 11.946], [9.724, 2.888, 8.344], [2.887, 0.908, 8.048], [4.263, 3.494, 7.016], [10.034, 6.24, 5.853], [0.684, 9.257, 10.163], [1.205, 1.202, 12.829], [4.219, 4.968, 6.349], [10.073, 6.543, 10.25], [3.555, 1.757, 9.277], [4.372, 5.8, 10.603], [4.213, 3.371, 15.293], [7.697, 0.242, 5.874], [2.636, 1.085, 12.161], [8.454, 5.959, 6.229], [8.567, 1.838, 13.553], [4.49, 3.253, 13.724], [4.69, 5.978, 12.162], [3.634, 6.554, 8.211], [2.22, 6.694, 6.047], [3.757, 2.02, 12.959], [1.938, 1.7, 6.962], [7.77, 4.581, 5.639], [6.352, 8.117, 6.133], [4.83, 7.526, 5.989], [7.805, 5.509, 10.26], [7.394, 2.53, 12.757], [6.857, 1.584, 11.541], [3.028, 2.708, 6.26], [8.882, 8.731, 8.984], [9.108, 5.686, 9.274], [8.655, 2.882, 7.156], [9.384, 2.007, 9.641], [4.142, 7.496, 12.642], [4.092, 4.758, 13.083], [2.604, 1.786, 10.632], [6.019, 0.418, 10.806], [7.491, 9.409, 8.517], [9.236, 10.458, 5.43], [0.541, 7.594, 7.947], [0.791, 6.659, 11.335], [6.641, 9.567, 5.401], [3.904, 3.24, 8.608], [10.012, 4.357, 8.979], [6.971, 9.987, 9.925], [6.643, 8.289, 7.716], [3.528, 6.931, 9.758], [7.706, 5.517, 11.866], [3.029, 9.983, 12.139], [7.672, 0.173, 7.508], [0.402, 7.776, 12.511], [0.144, 10.117, 7.715], [0.609, 8.67, 5.546], [5.844, 3.1, 6.845], [0.024, 8.908, 8.795], [0.727, 7.261, 6.347], [7.322, 1.73, 5.321], [9.601, 7.534, 13.54], [6.095, 3.0, 13.629], [2.077, 6.942, 10.405], [1.306, 0.767, 5.79], [0.179, 10.134, 6.085], [4.177, 8.919, 11.73], [0.671, 2.4, 7.763], [8.68, 6.492, 12.663], [3.73, 6.478, 6.613], [7.495, 7.1, 5.587], [4.893, 1.04, 9.85], [7.357, 3.101, 6.228], [2.089, 5.237, 20.573], [7.519, 6.214, 19.659], [7.371, 7.15, 24.25], [3.614, 5.638, 19.253], [5.219, 0.28, 18.704], [8.519, 1.9, 24.678], [4.957, 1.632, 20.948], [8.845, 3.651, 22.865], [7.932, 3.518, 18.805], [10.458, 8.942, 20.945], [3.268, 5.396, 24.676], [0.871, 3.647, 22.673], [0.832, 8.899, 24.631], [3.756, 1.576, 19.284], [2.866, 3.497, 16.774], [8.52, 8.898, 24.679], [0.975, 3.6, 20.633], [6.119, 3.652, 22.666], [6.036, 7.175, 20.509], [9.178, 1.985, 18.783], [0.912, 7.012, 20.546], [7.371, 3.65, 24.252], [3.274, 8.903, 24.675], [6.078, 8.901, 24.62], [4.71, 8.902, 23.145], [10.138, 1.923, 20.958], [9.962, 8.9, 23.156], [3.274, 1.9, 24.674], [9.275, 1.747, 16.852], [3.59, 3.65, 22.857], [3.788, 3.593, 18.741], [7.455, 8.776, 20.448], [4.788, 5.618, 20.96], [3.595, 7.15, 22.865], [1.332, 3.72, 15.599], [4.71, 1.902, 23.145], [7.374, 0.148, 24.252], [0.83, 1.901, 24.633], [9.962, 1.901, 23.157], [2.124, 3.648, 24.255], [9.024, 9.213, 19.328], [0.096, 3.602, 18.844], [8.843, 7.153, 22.86], [6.074, 5.401, 24.622], [2.124, 7.15, 24.256], [6.121, 7.148, 22.664], [0.873, 7.153, 22.671], [7.93, 0.525, 19.472], [3.594, 0.153, 22.858], [2.686, 10.319, 19.662], [8.778, 8.878, 17.34], [2.128, 0.149, 24.257], [2.213, 2.076, 20.592], [8.997, 5.155, 19.096], [9.177, 5.635, 17.16], [10.141, 7.268, 18.953], [1.237, 8.314, 16.392], [0.826, 5.404, 24.624], [10.467, 0.178, 18.903], [8.516, 5.403, 24.675], [4.708, 5.399, 23.147], [6.15, 0.021, 20.478], [6.078, 1.903, 24.619], [4.966, 8.93, 21.009], [10.084, 5.359, 20.94], [10.029, 7.465, 16.836], [3.086, 5.504, 17.171], [8.847, 0.15, 22.866], [0.872, 0.149, 22.676], [6.122, 0.149, 22.666], [1.075, 0.314, 20.59], [9.958, 5.403, 23.151], [1.084, 5.357, 12.217], [3.515, 8.883, 17.818], [0.722, 0.455, 15.949], [6.224, 5.352, 16.739], [5.036, 7.012, 18.741], [7.01, 0.138, 15.712], [9.538, 10.296, 11.652], [0.185, 3.172, 11.465], [2.1, 6.198, 14.66], [2.771, 1.551, 17.353], [8.991, 8.944, 13.897], [8.048, 3.974, 12.283], [9.421, 3.825, 15.359], [10.021, 6.67, 14.86], [2.435, 7.374, 19.43]]}, "structure_after_r2SCAN": {"cell_angstrom": [10.5, 10.5, 30.0], "elements": "O O O O Si O Si O O O O O Si O O Si Si Si O Si Si O O O Si O Si O O Si O O O Si O O O O O Si Si O O Si O O O O O Si Si O O O O O O Si Si O Si O O O Si Si O O Si O O Si O O Hf Hf O O O O O O O O O Hf Hf O Hf O Hf Hf Hf Hf O O Hf O Hf O O O O O O O O Hf Hf O Hf Hf Hf O O O Hf O O O O O O Hf O Hf O O O O O O Hf Hf O O O Hf O O O O Hf Hf O Ba Ba Cs O Cs Ba Ba Ba O O O Ba O O", "tags": "101100001101111010111001000011101101111100010001011101000000111001010010112112121122211212111222212212111212222211222221211211111212212111122212111111111111111", "positions_angstrom": [[4.186, 8.344, 10.182], [8.443, 6.073, 7.863], [6.149, 5.839, 12.352], [5.475, 9.826, 11.935], [9.724, 2.888, 8.344], [2.887, 0.908, 8.048], [4.263, 3.494, 7.016], [10.034, 6.24, 5.853], [0.669, 9.287, 10.159], [1.132, 1.123, 12.766], [4.219, 4.968, 6.349], [10.0, 6.582, 10.196], [3.529, 1.759, 9.275], [4.225, 5.744, 10.599], [4.074, 3.212, 15.224], [7.697, 0.242, 5.874], [2.564, 1.023, 12.102], [8.454, 5.959, 6.229], [8.509, 1.781, 13.439], [4.401, 3.177, 13.669], [4.575, 5.914, 12.15], [3.634, 6.554, 8.211], [2.22, 6.694, 6.047], [3.708, 1.942, 12.875], [1.938, 1.7, 6.962], [7.77, 4.581, 5.639], [6.352, 8.117, 6.133], [4.83, 7.526, 5.989], [7.752, 5.421, 10.204], [7.328, 2.518, 12.701], [6.785, 1.604, 11.468], [3.028, 2.708, 6.26], [8.88, 8.749, 8.983], [9.076, 5.655, 9.268], [8.655, 2.882, 7.156], [9.373, 2.009, 9.637], [4.099, 7.46, 12.635], [3.985, 4.693, 13.069], [2.542, 1.768, 10.593], [5.97, 0.397, 10.788], [7.491, 9.409, 8.517], [9.236, 10.458, 5.43], [0.541, 7.594, 7.947], [0.735, 6.692, 11.256], [6.641, 9.567, 5.401], [3.904, 3.24, 8.608], [10.012, 4.357, 8.979], [6.934, 9.969, 9.914], [6.643, 8.289, 7.716], [3.479, 6.925, 9.749], [7.612, 5.496, 11.804], [2.991, 9.933, 12.089], [7.672, 0.173, 7.508], [0.307, 7.773, 12.444], [0.144, 10.117, 7.715], [0.609, 8.67, 5.546], [5.844, 3.1, 6.845], [0.024, 8.908, 8.795], [0.727, 7.261, 6.347], [7.322, 1.73, 5.321], [9.487, 7.516, 13.433], [6.02, 2.97, 13.572], [2.011, 7.021, 10.33], [1.306, 0.767, 5.79], [0.179, 10.134, 6.085], [4.156, 8.88, 11.716], [0.671, 2.4, 7.763], [8.502, 6.62, 12.48], [3.73, 6.478, 6.613], [7.495, 7.1, 5.587], [4.842, 1.001, 9.831], [7.357, 3.101, 6.228], [1.67, 5.206, 20.295], [7.107, 6.202, 19.359], [6.935, 7.109, 23.949], [3.204, 5.605, 18.979], [4.794, 0.245, 18.421], [8.082, 1.859, 24.377], [4.532, 1.59, 20.659], [8.409, 3.611, 22.564], [7.515, 3.492, 18.505], [10.017, 8.898, 20.653], [2.832, 5.356, 24.374], [0.435, 3.606, 22.371], [0.396, 8.859, 24.329], [3.312, 1.518, 19.034], [2.547, 3.399, 16.52], [8.084, 8.857, 24.377], [0.576, 3.564, 20.332], [5.683, 3.611, 22.364], [5.617, 7.148, 20.22], [8.759, 1.949, 18.535], [0.501, 6.971, 20.258], [6.935, 3.609, 23.95], [2.838, 8.863, 24.373], [5.642, 8.861, 24.318], [4.274, 8.861, 22.844], [9.701, 1.898, 20.641], [9.526, 8.86, 22.855], [2.837, 1.86, 24.373], [8.871, 1.696, 16.612], [3.154, 3.609, 22.556], [3.271, 3.534, 18.53], [7.03, 8.748, 20.17], [4.376, 5.58, 20.659], [3.158, 7.11, 22.564], [1.111, 3.7, 15.245], [4.274, 1.861, 22.843], [6.938, 0.108, 23.95], [0.393, 1.861, 24.332], [9.526, 1.86, 22.856], [1.688, 3.608, 23.954], [8.593, 9.171, 19.046], [-0.315, 3.574, 18.535], [8.407, 7.112, 22.558], [5.637, 5.36, 24.321], [1.688, 7.109, 23.954], [5.684, 7.108, 22.362], [0.436, 7.112, 22.37], [7.491, 0.48, 19.161], [3.157, 0.112, 22.557], [2.248, 10.263, 19.396], [8.336, 8.832, 17.061], [1.692, 0.109, 23.955], [1.77, 2.012, 20.334], [8.571, 5.125, 18.82], [8.729, 5.648, 16.892], [9.749, 7.239, 18.658], [0.862, 8.285, 16.176], [0.39, 5.364, 24.322], [10.03, 0.128, 18.62], [8.08, 5.362, 24.373], [4.271, 5.359, 22.846], [5.729, -0.018, 20.197], [5.642, 1.862, 24.317], [4.534, 8.894, 20.697], [9.665, 5.324, 20.636], [9.634, 7.452, 16.586], [2.786, 5.434, 16.879], [8.41, 0.109, 22.564], [0.436, 0.108, 22.374], [5.685, 0.109, 22.364], [0.628, 0.268, 20.3], [9.522, 5.363, 22.849], [1.053, 5.374, 12.094], [3.127, 8.867, 17.565], [0.252, 0.344, 15.627], [5.868, 5.445, 16.429], [4.632, 6.979, 18.451], [6.514, 0.231, 15.742], [9.436, 10.286, 11.59], [0.143, 3.168, 11.528], [1.906, 6.224, 14.564], [2.358, 1.475, 17.075], [8.966, 8.933, 13.906], [7.999, 3.984, 12.295], [9.163, 3.803, 15.261], [9.827, 6.524, 14.666], [2.019, 7.319, 19.129]]}, "run_times": ["melt and quench of 2 cells with the learned potential PET-MAD, 64 runs (159 atoms): 1,975 to 6,452 s each on 4 vCPUs (AMD EPYC, Intel Xeon).", "r²SCAN relaxation, 127 runs (159 atoms): 155 to 1,009 s each on 16 vCPUs (AMD EPYC, Intel Xeon).", "HSE06 single point, 4 runs (159 atoms): 439 to 896 s each on 16 vCPUs (AMD EPYC, Intel Xeon).", "r²SCAN relaxation (159 atoms): 468 s on 16 vCPUs (AMD EPYC)."]}